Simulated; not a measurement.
{"formula": "YF3", "space_group": "Pnma", "property": "point defect", "of": {"defect": "interstitial F"}, "method": {"name": "r²SCAN supercell at one k-point, searched from several starting structures in PBEsol, relaxed in VASP, given its energies by single points in our DFT code, corrected for its size, and set against HSE06's band edges, with VASP's changes of energy in a larger supercell of 192 atoms", "program": "VASP 6.6.1 for the supercells' structures, with our DFT code for their energies, our DFT code for the band edges and the permittivity, and pydefect 0.10.1 for the correction", "known_error": "This sort of defect wasn't checked systematically, but donors' levels deeper than 0.1 eV were 0.4 eV from measured ones on average, and anion vacancies' 0.6 eV; formation energies were 0.5 eV off for Schottky and Frenkel pairs, nearly all in halides, and a like calculation of neutral oxygen vacancies was 0.8 eV off; those tests had no larger supercell. All those tests but the oxygen vacancies' had VASP's energies for the supercells, and not our DFT code's. The cells weren't relaxed again in our DFT code, which would usually change the energies only slightly. A capture's relaxation and emission peak are more sensitive to that."}, "notes": ["Charges from +1 to −1 were calculated, in a supercell of 96 atoms whose images lie 10.3 Å apart. There, at one mean-value k-point, away from Γ, VASP relaxed 19 defect structures with PBEsol, and then, with r²SCAN, the best at each charge that the defect held. A relaxation stops, often at its first step in the second functional, once it is predicted to gain under 4 meV more in the first or 8 meV in the second, and that gain is counted. One that runs out of steps may have up to 50 meV left. The size correction (after Kumagai and Oba) uses a static permittivity of 9.2 to 14.1 by axis.", "The remaining notes are on the crystal's structure and ground state.", "The gap of a halide in r²SCAN is typically 25 to 35% too narrow, by our tests."], "caution": "Some of these results are doubtful; see the notes after them.", "values": {"host_band_gap_eV": 10.26, "stable_charges": null, "transition_levels": [{"charges": "+1/0", "above_valence_band_eV": 1.41, "below_conduction_band_eV": 8.85}, {"charges": "0/-1", "above_valence_band_eV": 2.9, "below_conduction_band_eV": 7.36}], "formation_energy_with_fermi_level_at_valence_band_top_eV": {"+1": 1.2, "0": 2.6, "-1": 5.5}, "formation_energy_with_fermi_level_in_mid_gap_eV": 0.37, "growth_for_these_energies": {"favours_the_defect": "most", "chemical_potentials_from_elements_at_0_K_eV": {"F": -1.09}, "in_equilibrium_with": ["F₂ gas at 1000 K and 1 bar"]}, "opposite_growth": {"chemical_potentials_from_elements_at_0_K_eV": {"F": -5.98}, "in_equilibrium_with": ["elemental Y"], "adds_to_formation_energy_eV": 4.89}, "unpaired_electrons": {"+1": 0, "0": 1, "-1": 0}, "capture_of_a_carrier": {"charge_before": 0, "captures": "electron", "zero_phonon_line_eV": 7.36, "relaxation_energy_eV": 2.48, "mean_phonon_energy_meV": null, "huang_rhys_factor": null, "classical_barrier_to_nonradiative_capture_eV": null, "emission_peak_if_radiative_eV": 4.88, "emission_width_at_300_K_eV": 0.98}}, "structure": {"cell": {"a": 6.378, "b": 6.862, "c": 4.375}, "sites": [["Y", "4c", 0.1311, 0.25, 0.0621], ["F", "4c", 0.4775, 0.25, 0.912], ["F", "8d", 0.1653, 0.5632, 0.8798]], "relaxed_in": "r²SCAN", "starting_structure": "a measured one from the Crystallography Open Database"}, "ground_state": {"method": "r²SCAN", "program": "our DFT code", "energy_above_hull_meV_per_atom": 0, "magnetic_order": "none"}, "notes_on_the_results": {"notes": ["Aligned by the mean electrostatic potential, HSE06's valence-band top lies 1.10 eV below r²SCAN's, and its conduction-band bottom 0.48 eV above r²SCAN's, whose gap is 8.68 eV with the supercell's settings. Unless it is said below, a deep level stays put while those edges move, so its depth changes by that edge's shift.", "The formation energies and levels are from single points in our DFT code with r²SCAN, at the same k-point, on the structures that VASP relaxed: the perfect cell's and the defect's at charges of +1, 0 and −1. The elements' energies are our DFT code's too, as the chemical potentials are. The structures, the spins, the orbitals that decide which states count, the changes in the larger supercell and the relaxation that follows a capture are VASP's. So are r²SCAN's own gap and band edges above, and the energy by which the perfect crystal traps a carrier, which therefore compares only roughly with the energies here.", "With r²SCAN, VASP also relaxed the states that are stable or nearly so in a larger supercell, of 192 atoms whose images lie 13.7 Å apart, and corrected them likewise. That changed their energies by +0.01 eV at +1, +0.02 eV at 0 and 0.00 eV at −1. The results include those changes, while the structures, the relaxation that follows a capture and any other state's energy are the first cell's. Counting from the valence-band top, the first cell alone gave (+1/0) at 1.40 eV; (0/−1) at 2.92 eV.", "At a charge of −1, it has 3 Y at 2.14 to 2.49 Å and 6 F at 2.22 to 2.59 Å. At a charge of 0, with one unpaired electron and 82% of the atoms' spin on two F, it has 2 F at 1.88 to 2.07 Å and 1 Y at 2.30 Å, and one F atom has moved 0.9 Å away from it. At a charge of +1, it has 2 F at 1.67 to 1.78 Å.", "From its element at 0 K, whatever else that would form, it costs 1.09 eV less.", "At a charge of 0 the defect can capture an electron from the conduction-band bottom, which frees 7.36 eV. The atoms then move, and give 2.48 eV to phonons, so the emission peaks at 4.88 eV. Of that relaxation, 0.54 eV is the correction for the cell's size, mostly for the ions' polarisation beyond it. The motion and its forces are only those within the cell. By the forces that set off that motion, the phonons' mean energy is 54 meV, and so the Huang–Rhys factor is 46. That makes the band 0.86 eV wide at half its height in the cold, and 0.98 eV at 300 K. The two states' parabolas cross 2.4 eV up, which is the classical barrier to capture without light. Any error in HSE06's gap passes into these energies. The atoms' path between the two charges isn't known, so the phonons' energy, the Huang–Rhys factor and the barrier can't be trusted. The electron is taken from its band's edge, though by this method it first traps itself in this crystal, by 1.32 eV, which would lower the zero-phonon line by as much. In our tests in GaN, this method's emission peaks were 0.15 to 0.9 eV too low.", "A separate search, for the crystal's doping limits, found this defect lower in the first supercell, with a formation energy at the valence-band top of 15.33 eV at a charge of −2 (for a charged state, that is VASP's energy plus the two codes' difference in this study). So which charges are stable isn't settled, nor is any level or energy that this undercuts.", "These numbers aren't settled, and are only for information. The charges that came out stable are +1, 0 and −1.", "F₂ is taken as no richer than at 1000 K and 1 bar, and all else is at 0 K. With the Fermi level less than 4.76 eV below the conduction-band bottom its energy is below zero, so it would form until it had pushed the Fermi level back.", "By this method, the last hole at a charge of +1 is bound hardly more deeply, if at all, than one that traps itself in the perfect crystal, which gains 1.57 eV with its self-interaction avoided. So it may belong or pass to the host, and that charge may not be stable. Each charge's spin was chosen in PBEsol, at a k-point that splits degenerate levels, so a higher one may be the true one. Only its likeliest places were calculated, so a lower one may have been missed. Only the nearest neighbours are listed, so longer bonds may be left out. HSE06 often makes so wide a gap too narrow, by a few tenths of an eV or, in the widest, by over 2 eV, so levels may lie further from one edge or both than is given, and one just inside the true gap may be missed. The edges' error also passes into the formation energies of charged states, and of those with a shallow or localised carrier."]}, "run_times": {"this_property": ["Our DFT code, r²SCAN single point, 5 runs: from 8 s (96 atoms, 1 k-point) to 44 s (97 atoms, 1 k-point, spin-polarised) on 4 vCPUs (Intel Xeon), summing to 2.2 min.", "Our DFT code, HSE06 single point with band energies (16 atoms, 45 k-points, bands at 8 k-points): 62 s on 16 vCPUs (AMD EPYC).", "Our DFT code, r²SCAN single point with band energies (16 atoms, 108 k-points, bands at 4 k-points): 7 s on 4 vCPUs (AMD EPYC).", "Our DFT code, r²SCAN DFPT Γ-point phonons, permittivity and Born charges with their ground state (16 atoms, 48 k-points, further k-points of its own for the field's response): 24 s on 16 vCPUs (AMD EPYC).", "pydefect, finite-size charge corrections, 23 runs: 2 to 5 s each on 4 vCPUs, summing to 53 s.", "Its runs, timed or not, include those on the perfect crystal, and any on an element, but not those behind its hull of competing phases."]}}